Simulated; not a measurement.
{"step": "CH3F* → CH3* + F*", "face": "PtSi(011)", "about": "Part of a network of reactions for the thermal atomic layer deposition of PtSi on itself. The slab was cut from the crystal at rev-vdW-DF2's lattice (a = 5.657, b = 3.626, c = 5.967 Å), and is 8.2 Å thick, with its lowest 50% of atoms held and Si outermost. In rev-vdW-DF2 it had the lowest surface energy of 37 endings of 9 low-index faces that aren't polar, each in its smallest cell, at chemical potentials midway between those of the film's equilibria with its two neighbouring solids. In rev-vdW-DF2's tests of this slab with Cl, CO and an adatom, a finer k-mesh than the energies' moved an energy of adsorption by up to 0.02 eV (1.4%), and more held layers by 0.11 eV (9.7%), where the percentages are of those energies' mean size.", "method": "Plane-wave PAW DFT in our DFT code. rev-vdW-DF2 made the structures and vibrations, from starts that learned potentials proposed, and r²SCAN+rVV10, optB88-vdW and RPBE are single points on those structures. optB88-vdW is close kin to rev-vdW-DF2, so their agreement shows little, and RPBE has no dispersion, so it binds large fragments too weakly. A star marks what is adsorbed. Each fragment is alone in its cell on a clean face, where a film that grows is crowded and rough. Energies are electronic, with no zero-point energy unless they say so. The slab is Pt48Si48, with its lowest 48 atoms held, in a cell of 1.58 nm² by 25 Å, with a dipole correction. Its k-mesh is 2×2 shifted for structures and 2×2 shifted for energies, which are extrapolated from a Gaussian smearing of 0.2 eV. Each energy had a search for lower electronic states. rev-vdW-DF2's also tested for a magnet, and the other methods have spin only where it found one. Wavenumbers are with the slab held still, so by the reduced mass the stretch of a bond to one of its atoms is too low, by up to about half where that atom is much the lighter. Reactants and products are each at their lowest found, and apart, from runs that aren't among those timed here. Free molecules and solids were relaxed in rev-vdW-DF2 too, in cells and meshes of their own, and each method has one cutoff for them and the slab. Atoms count as bonded within 1.22 times the sum of their covalent radii plus 0.1 Å, and hollows of different stacking aren't told apart.", "search": "The learned potential PET-MAD began 18 scans and 40 guesses with the bonds half made, and refined the lowest, which it also tried at 24 other places. Another learned potential climbed from 32 copies of the lowest tops. DFT tried 4 of the lowest paths, and a lower one may exist. Moves between sites and conformers are taken to be faster than the step. One calculator jumped between all these structures, which is the likely cause of any warning on its trajectory's energy.", "known_errors": ["Against 15 barriers of small molecules on Ru, Rh, Ir and NiAl, derived from measurements (three are those of functionals that match molecular beams, one of them RPBE), the mean absolute error was 0.41 eV (46% of the mean size) in rev-vdW-DF2, 0.50 (55%) in r²SCAN+rVV10, 0.35 (39%) in optB88-vdW and 0.16 (18%) in RPBE. On average rev-vdW-DF2 put the 7 from the gas 0.56 eV (77%) too low, the 5 splittings on the surface 0.29 eV (31%) too low and the 3 recombinations 0.28 eV (22%) too high. In rev-vdW-DF2, 29 differences between them of over 0.2 eV (0.87 on average) were 58% off, and 86% had the right sign. So rev-vdW-DF2 missed our pass mark (0.2 eV and 25%, with differences under 50% off and 85% right in sign). RPBE met it. Trends between faces are barely tested. No measured case had a halogen, a precursor or a large ligand, or was on Mo or a silicide.", "A random 162 steps were searched again on PET-MAD alone, about three times as hard and from another seed. In rev-vdW-DF2 its top was over 0.1 eV lower (about 14% of a typical barrier) in 24, and that much higher in 11. Only 10 of the lower ones were converged saddles that lead to the products, and those were at most 0.5 eV lower.", "As a test of the program alone, VASP made r²SCAN+rVV10 single points on the same structures for 1099 steps of smaller fragments without spin. Its barriers differed from our DFT code's by a mean 0.004 eV (0.6% of their mean size), and by at most 0.03."], "outcome": "The top is a saddle that was converged on DFT's forces, with a negative curvature along its mode. DFT relaxations from its two sides gave the structures before and after it. Those could stop at 0.05 eV/Å, so either may be a shelf and no true minimum.", "top_above_the_reactants_eV": {"rev-vdW-DF2": 0.35, "r²SCAN+rVV10": 0.24, "optB88-vdW": 0.34, "RPBE": 0.54, "range": "0.30 eV, 82% of their mean size (0.11 eV without RPBE)"}, "top_above_the_free_molecule_eV": {"rev-vdW-DF2": 0.14, "r²SCAN+rVV10": 0.0, "optB88-vdW": 0.08, "RPBE": 0.62, "range": "0.62 eV, 295% of their mean size (0.14 eV without RPBE)", "signs": "too near zero to tell"}, "reaction_energy_eV": {"rev-vdW-DF2": -3.27, "r²SCAN+rVV10": -3.73, "optB88-vdW": -3.25, "RPBE": -3.19, "range": "0.54 eV, 16% of their mean size (0.48 eV without RPBE)", "signs": "agree"}, "rates": {"about": "By transition-state theory, at kT/h over the highest in free energy of the top and the two sides, with no tunnelling, diffusion or count of equivalent paths. Where two fragments meet, a constant is per site, and is to be multiplied by both coverages. The adsorbate's atoms vibrate harmonically on a rigid slab, with imaginary modes and those under 50 cm⁻¹ raised to that, which understates the entropy of what is loosely bound.", "°C": [200, 300, 400], "forward": {"rev-vdW-DF2_zero_point_change_to_the_top_eV": -0.08, "rev-vdW-DF2_prefactor_over_the_top_at_300_°C_per_s": "3.9e+11", "log10_rate_constant_per_s": {"rev-vdW-DF2": [8.7, 9.2, 9.6], "r²SCAN+rVV10": [9.8, 10.2, 10.4], "optB88-vdW": [8.7, 9.2, 9.6], "RPBE": [6.6, 7.5, 8.2], "range": [3.2, 2.7, 2.2], "range_without_RPBE": [1.1, 1.0, 0.8]}}, "backward": {"rev-vdW-DF2_zero_point_change_to_the_top_eV": -0.04, "rev-vdW-DF2_prefactor_over_the_top_at_300_°C_per_s": "4.1e+13", "log10_rate_constant_per_s": {"rev-vdW-DF2": [-24.6, -17.9, -13.1], "r²SCAN+rVV10": [-28.3, -20.9, -15.7], "optB88-vdW": [-24.3, -17.7, -13.0], "RPBE": [-25.8, -18.8, -14.0], "range": [4.0, 3.2, 2.7], "range_without_RPBE": [4.0, 3.2, 2.7]}}, "from_the_gas": {"about": "Of an ideal gas that is trapped at every collision, and then either leaves or takes this step, on 15 sites a nm².", "collisions_per_site_and_s_at_10_Pa": [14000.0, 13000.0, 12000.0], "log10_chance_per_collision": {"rev-vdW-DF2": [-3.5, -3.1, -2.8], "r²SCAN+rVV10": [-2.0, -1.9, -1.8], "optB88-vdW": [-2.9, -2.6, -2.4], "RPBE": [-8.6, -7.3, -6.4], "range": [6.6, 5.4, 4.6], "range_without_RPBE": [1.5, 1.2, 1.0]}}}, "in_rev-vdW-DF2": {"apart": {"CH3F*": "no bond to the slab", "CH3*": "C to 1 Si", "F*": "F to 1 Si"}, "along_the_path": {"before": {"eV_against_the_top_on_the_structures_mesh": -0.32, "parting_C1–F5_Å": 1.41, "bonded": "no bond to the slab"}, "top": {"eV_against_the_top_on_the_structures_mesh": 0.0, "parting_C1–F5_Å": 1.82, "bonded": "F to 1 Si"}, "after": {"eV_against_the_top_on_the_structures_mesh": -3.63, "parting_C1–F5_Å": 5.83, "bonded": "C to 1 Si; F to 1 Si"}}, "at_the_top": {"bonds_to_the_slab_Å": {"F5–Si(s)": [1.75]}, "own_bonds_Å": {"C1–H2": 1.09, "C1–H3": 1.09, "C1–H4": 1.09}, "bader_charge_e": -0.34, "bader_charges_e": {"C1": 0.12, "H2": 0.1, "H3": 0.1, "H4": 0.09, "F5": -0.75}, "work_function_eV": {"clean": 5.07, "with_it": 4.59}, "moment_of_the_cell_μB": 0.24, "largest_move_of_a_slab_atom_Å": 0.16, "wavenumbers_cm-1": "420i 46 81 112 136 142 379 777 797 1128 1365 1373 2997 3170 3192", "structure_Å": "C1 0.00 0.00 2.26; H2 -0.08 -0.98 1.79; H3 0.74 0.69 1.86; H4 -0.29 0.10 3.31; F5 -1.49 0.78 1.56; Si(s) -1.78 0.95 -0.16"}}, "notes": ["No barrier was sought between the gas and its adsorbed state."], "run_times": ["a search for a fragment's poses with the learned potential PET-MAD (101 atoms): 250 s on 16 vCPUs (Intel Xeon).", "a search for a step's saddles with the learned potential PET-MAD (101 atoms): 2,013 s on 16 vCPUs (Intel Xeon).", "rev-vdW-DF2 search for a saddle and its ends in our DFT code, with the learned potential PET-MAD choosing the steps, 2 runs (101 atoms): 1,701 to 1,915 s each on 16 vCPUs (AMD EPYC, Intel Xeon).", "rev-vdW-DF2 relaxation of a slab in our DFT code (96 atoms): 43 s on 16 vCPUs (AMD EPYC).", "rev-vdW-DF2 single point on a slab in our DFT code, with a search for lower electronic states, 3 runs (96 to 101 atoms): 25 to 1,554 s each on 16 vCPUs (AMD EPYC, Intel Xeon).", "r²SCAN+rVV10 single point on a slab in our DFT code, with a search for lower electronic states, 2 runs (96 to 101 atoms): 137 to 403 s each on 16 vCPUs (AMD EPYC).", "optB88-vdW single point on a slab in our DFT code, with a search for lower electronic states, 2 runs (96 to 101 atoms): 42 to 436 s each on 16 vCPUs (AMD EPYC, Intel Xeon).", "RPBE single point on a slab in our DFT code, with a search for lower electronic states, 2 runs (96 to 101 atoms): 25 to 277 s each on 16 vCPUs (AMD EPYC, Intel Xeon).", "searches for saddles and their ends with a learned potential, and not DFT (101 atoms): 20 s on one shared H100.", "rev-vdW-DF2 force constants of an adsorbate by finite differences in our DFT code (101 atoms): 591 s on 16 vCPUs (AMD EPYC)."]}